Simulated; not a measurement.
{"formula": "Ba5Bi4", "space_group": "Cmce", "property": "electric field gradients and quadrupole couplings", "method": {"name": "r²SCAN+rVV10", "program": "dft", "known_error": "In our tests on 74 crystals, 83 quadrupole couplings of various elements lay typically 10% from the measured ones, and within 25% four times in five, though small ones can be far off."}, "notes": ["The gradients are for atoms at rest. Vzz is the tensor's principal value of largest size. A coupling is the size of eQVzz/h, for the isotope's tabulated quadrupole moment Q (Stone, IAEA, INDC(NDS)-0833, 2021, and for Bi arXiv:2503.19488). A site's number counts its element's sites in the structure's order. The gradients are calculated with harder PAW data than usual, which can change the gradients at elements other than Bi by about a tenth.", "Spin–orbit coupling is left out, which can move the gradients at and beside Bi. In our tests it moved some heavy elements' by next to nothing, and Bi's in Bi₂Se₃ by over half.", "The remaining notes are on the crystal's structure and ground state.", "The ground state's two gaps alone don't show whether spin–orbit coupling has inverted the bands.", "Without spin–orbit coupling, the gap in r²SCAN+rVV10 of a compound of Pb, Bi or Po can be far wider than the real one, as it is in PbTe and Bi₂Te₃.", "With spin–orbit coupling a gap in r²SCAN+rVV10 is usually too narrow, unless the bands are inverted, so it needn't be nearer the real one than the gap without."], "values": {"sites": {"Ba1": {"Vzz_1e21_V_per_m2": -7.93, "asymmetry": 0.08, "isotope": "137Ba", "quadrupole_coupling_size_MHz": 45.2, "highest_NQR_line_MHz": 22.7}, "Ba2": {"Vzz_1e21_V_per_m2": -8.85, "asymmetry": 0.41, "isotope": "137Ba", "quadrupole_coupling_size_MHz": 50.5, "highest_NQR_line_MHz": 26.0}, "Bi1": {"Vzz_1e21_V_per_m2": 4.06, "asymmetry": 0.58, "Vzz_axis": "at 37° to its shortest bond (to Ba)", "isotope": "209Bi", "quadrupole_coupling_size_MHz": 41.4, "highest_NQR_line_MHz": 6.7}, "Bi2": {"Vzz_1e21_V_per_m2": 105, "asymmetry": 0.02, "Vzz_axis": "towards a neighbouring Bi", "isotope": "209Bi", "quadrupole_coupling_size_MHz": 1072, "highest_NQR_line_MHz": 179}}}, "structure": {"cell": {"a": 18.035, "b": 9.2, "c": 9.244}, "sites": [["Ba", "4a", 0, 0, 0], ["Ba", "16g", 0.146, 0.1689, 0.335], ["Bi", "8d", 0.199, 0, 0], ["Bi", "8f", 0, 0.1175, 0.6176]], "relaxed_in": "r²SCAN+rVV10", "starting_structure": "a guess, made by putting other elements into another crystal's structure, and relaxing or resizing it with learned potentials"}, "ground_state": {"method": "r²SCAN+rVV10", "program": "dft", "energy_above_hull_meV_per_atom": 0, "magnetic_order": "none"}, "notes_on_the_results": {"notes": ["By Löwdin's projections, Bi1's p orbital along the axis of Vzz holds 1.31 electrons, and the two across it 1.31 each on average; Bi2's p orbital along the axis of Vzz holds 0.90 electrons, and the two across it 1.40 each on average. These counts move charge from anions to cations, so they compare only between sites with like neighbours, and to about 0.03 electron. In our tests such counts followed large changes of a gradient, but not always those of about 10%."]}, "run_times": {"this_property": ["r²SCAN+rVV10 single point with electric field gradients (18 atoms, 48 k-points, 800 eV cutoff): 97 s on 16 vCPUs (Intel Xeon).", "r²SCAN+rVV10 single point (18 atoms, 48 k-points): 48 s on 16 vCPUs (Intel Xeon).", "Together these used 39 vCPU-minutes."]}}